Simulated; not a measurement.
{"formula": "Hf3In3Al2", "space_group": "P-62m", "property": "Bader charges", "method": {"name": "r²SCAN, with Bader's analysis of the density", "program": "our DFT code", "known_error": "In our tests on over 100 crystals, our DFT code's and VASP's mean charges of an element differed by 0.01 e in the median, and by about 0.3 e at most, in perchlorates, where our DFT code's match a calculation with all the electrons."}, "notes": ["A Bader charge is not an oxidation state: in a salt it's usually smaller, and in an alloy it also counts how the atoms share the space.", "Our own script averages the atoms' charges, and gives any maximum of the density on a bond between two like atoms of a non-metal or metalloid to those atoms.", "Electrons between the atoms, as in an electride, count as an atom's unless the density has a maximum there.", "The values leave out spin–orbit coupling."], "structure": {"cell": {"a": 7.663, "c": 3.219}, "sites": [["Hf", "3f", 0.3991, 0, 0], ["In", "3g", 0.7587, 0, 0.5], ["Al", "2d", "1/3", "2/3", 0.5]], "relaxed_in": "r²SCAN", "starting_structure": "a calculated one from the Alexandria database"}, "values": {"mean_charges_e": {"Hf": 0.91, "In": -0.48, "Al": -0.64}, "mean_basin_volumes_Å3": {"Hf": 17.7, "In": 24.3, "Al": 18.8}}, "ground_state": {"method": "r²SCAN", "program": "our DFT code", "energy_above_hull_meV_per_atom": 90, "magnetic_order": "none"}, "notes_on_the_results": {"notes": ["The remaining notes are on the crystal's structure and ground state.", "Spin–orbit coupling takes the ground state's density of states at the Fermi level from 0.45 to 0.34 per eV per atom."]}, "run_times": {"this_property": ["Our DFT code, r²SCAN single point with Bader charges (8 atoms, 735 k-points): 61 s on 4 vCPUs (Intel Xeon)."]}}